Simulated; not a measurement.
{"formula": "MnPS3", "space_group": "R-3", "property": "phonon spectrum", "method": {"name": "harmonic phonons by finite displacements in r²SCAN+rVV10", "program": "The DFT code for the forces and phonopy 4.13 for the interpolation, with our own scripts for the force constants and sums", "known_error": "In our tests of r²SCAN on magnetic insulators, mostly with a U, the highest optical frequency at Γ, without any longitudinal shift, was typically 1% from the measured one and at worst 35% (17 crystals), and the entropy, which lacks the spins' part, up to 22% too low (4)."}, "notes": ["The force constants are from frozen waves at 4 distinct wavevectors, on a superlattice that is at least 12 Å across.", "The LO–TO splitting is from Born charges and ε∞ found by perturbation theory with PBEsol+U, on the crystal as relaxed in PBEsol+U, with a U of 3.9 eV on Mn, so the longitudinal modes and the highest frequency are less sure than the rest.", "The optical frequencies at Γ are without the shift of the longitudinal modes.", "The sums over the modes are given whether or not the crystal survives to each temperature, and leave out anharmonicity, thermal expansion and the spins' part.", "An instability between the calculated wavevectors could be missed, as could a weak one to a uniform strain.", "The Debye temperature is that of a Debye spectrum with the same mean frequency, and can lie far from the usual one, which rests on the sound waves.", "The dispersion's lines are in the reciprocal axes of the conventional cell, and run from Γ up to the wave that doubles the primitive cell. A point with * is interpolated, which is least sure for the lowest branches, and can make a real mode imaginary. At ζ = 0 the longitudinal modes have their shift for that direction.", "Wavevectors q are in the reciprocal axes of the conventional cell.", "The remaining notes are on the crystal's structure and ground state.", "Without a U, the gap in r²SCAN+rVV10 of a compound with moments on an open d shell can be several times too narrow.", "r²SCAN+rVV10 can choose the wrong magnetic order, or give one to a crystal that really has none."], "caution": "Some of these results are doubtful; see the notes after them.", "values": {"has_imaginary_modes": false, "highest_frequency_cm-1": 602, "optical_frequencies_at_gamma_cm-1": [78, 113, 113, 147, 147, 150, 152, 152, 182, 182, 193, 201, 224, 224, 243, 251, 251, 274, 274, 302, 379, 445, 562, 562, 566, 566, 566], "highest_longitudinal_frequency_at_gamma_cm-1": 598, "frequencies_at_zone_boundary_cm-1": {"q = (0, 0, 3/2)": [28, 28, 56, 76, 110, 110, 144, 144, 153, 153, 153, 188, 188, 195, 199, 220, 220, 234, 252, 252, 273, 273, 310, 381, 447, 562, 562, 566, 566, 567], "q = (0, 1/2, 1)": [69, 76, 98, 102, 104, 116, 125, 144, 155, 157, 160, 188, 196, 198, 214, 217, 224, 238, 241, 262, 263, 270, 284, 376, 445, 566, 568, 574, 580, 598], "q = (1/2, 0, 1/2)": [70, 72, 98, 102, 103, 111, 128, 146, 152, 159, 161, 187, 195, 196, 215, 221, 225, 241, 242, 261, 262, 270, 284, 376, 445, 566, 566, 578, 578, 602]}, "dispersion_cm-1": {"(ζ, 0, 0)": {"ζ = 0": [0, 0, 0, 78, 113, 113, 147, 147, 150, 152, 163, 182, 193, 201, 204, 224, 224, 243, 251, 263, 274, 274, 302, 379, 445, 562, 562, 566, 566, 598], "ζ = 3/4*": [49, 63, 78, 93, 112, 113, 130, 138, 151, 162, 169, 184, 191, 197, 209, 219, 221, 235, 248, 258, 268, 271, 297, 378, 445, 564, 566, 570, 573, 590], "ζ = 3/2": [69, 76, 98, 102, 104, 116, 125, 144, 155, 157, 160, 188, 196, 198, 214, 217, 224, 238, 241, 262, 263, 270, 284, 376, 445, 566, 568, 574, 580, 598]}, "(ζ, ζ, 0)": {"ζ = 0": [0, 0, 0, 78, 113, 113, 147, 147, 150, 152, 163, 182, 193, 201, 204, 224, 224, 243, 251, 263, 274, 274, 302, 379, 445, 562, 562, 566, 566, 598], "ζ = 1/3*": [77, 82, 91, 103, 106, 108, 140, 142, 146, 157, 170, 172, 188, 208, 209, 220, 224, 238, 253, 255, 267, 268, 282, 376, 446, 566, 570, 572, 591, 594], "ζ = 1/2": [69, 76, 98, 102, 104, 116, 125, 144, 155, 157, 160, 188, 196, 198, 214, 217, 224, 238, 241, 262, 263, 270, 284, 376, 445, 566, 568, 574, 580, 598]}, "(0, 0, ζ)": {"ζ = 0": [0, 0, 0, 78, 113, 113, 147, 147, 152, 152, 153, 182, 182, 193, 201, 224, 224, 243, 251, 251, 274, 274, 310, 379, 448, 562, 562, 566, 566, 566], "ζ = 3/4*": [20, 20, 39, 77, 112, 112, 145, 145, 153, 153, 153, 185, 185, 194, 200, 222, 222, 238, 252, 252, 274, 274, 310, 380, 447, 562, 562, 566, 566, 567], "ζ = 3/2": [28, 28, 56, 76, 110, 110, 144, 144, 153, 153, 153, 188, 188, 195, 199, 220, 220, 234, 252, 252, 273, 273, 310, 381, 447, 562, 562, 566, 566, 567]}}, "density_of_states": {"bin_width_cm-1": 40, "percent_of_modes": [1, 6, 13, 11, 14, 14, 14, 3, 0, 3, 0, 3, 0, 0, 16, 0]}, "mean_frequency_cm-1": 259, "mean_frequency_by_element_cm-1": {"Mn": 132, "P": 413, "S": 250}, "debye_temperature_of_the_mean_frequency_K": 497, "widest_gap_cm-1": 113, "branch_groups": [{"branches": 17, "range_cm-1": [0, 225], "kinetic_energy_percent": {"S": 58, "Mn": 33}}, {"branches": 5, "range_cm-1": [232, 275], "kinetic_energy_percent": {"S": 84}}, {"branches": 1, "range_cm-1": [282, 310], "kinetic_energy_percent": {"S": 67, "P": 25}}, {"branches": 1, "range_cm-1": [375, 381], "kinetic_energy_percent": {"S": 82, "P": 18}}, {"branches": 1, "range_cm-1": [444, 448], "kinetic_energy_percent": {"S": 76, "P": 24}}, {"branches": 5, "range_cm-1": [561, 602], "kinetic_energy_percent": {"P": 66, "S": 34}}], "zero_point_energy_meV_per_atom": 48.2, "vibrational_free_energy_meV_per_atom": {"50 K": 48, "100 K": 45, "200 K": 31, "298 K": 8, "600 K": -102, "1000 K": -305}, "vibrational_entropy_J_per_K_mol_atoms": {"50 K": 2.2, "100 K": 7.8, "200 K": 18.4, "298 K": 26.4, "600 K": 42.4, "1000 K": 54.8}, "isochoric_heat_capacity_J_per_K_mol_atoms": {"50 K": 4.8, "100 K": 11.7, "200 K": 18.5, "298 K": 21.3, "600 K": 23.9, "1000 K": 24.5}, "isochoric_specific_heat_at_298_K_J_per_g_K": 0.586, "mean_on_site_force_constant_N_per_m": {"Mn": 67, "P": 379, "S": 152}, "rms_displacement_along_one_axis_at_298_K_Å": {"Mn": 0.123, "P": 0.095, "S": 0.108}, "rms_displacement_along_one_axis_at_0_K_Å": {"Mn": 0.053, "P": 0.046, "S": 0.054}, "rms_displacement_by_axis_at_298_K_Å": {"Mn": {"c": 0.15, "perpendicular to c": 0.107}, "P": {"c": 0.113, "perpendicular to c": 0.085}, "S": {"c": 0.125, "perpendicular to c": 0.098}}}, "measured": ["Measured on MnPS3 (monoclinic layered, C2/m): highest zone-centre phonon 581 cm⁻¹ (single crystal, 300 K, Raman scattering).", "Measured on MnPS3 (monoclinic layered, C2/m): highest zone-centre phonon 580.2 cm⁻¹ (single crystal, 300 K, Raman)."], "structure": {"cell": {"a": 6.033, "c": 19.335}, "sites": [["Mn", "6c", 0, 0, 0.1671], ["P", "6c", 0, 0, 0.4431], ["S", "18f", 0.0014, 0.3263, 0.5835]], "relaxed_in": "r²SCAN+rVV10", "starting_structure": "a calculated one from the Alexandria database"}, "ground_state": {"method": "r²SCAN+rVV10", "program": "dft", "energy_above_hull_meV_per_atom": 0, "magnetic_order": "antiferromagnetic"}, "notes_on_the_results": {"notes": ["The zone's boundary is listed only where a wave doubles the cell. The softest mode there has 51% of its kinetic energy on S, 33% on Mn and 17% on P, and moves the atoms mostly perpendicular to c.", "The displacements are rough, since they rest on long waves that slide layers, chains or molecules past one another.", "The forces are those of its calculated antiferromagnetic order at 0 K."]}, "run_times": {"this_property": ["r²SCAN+rVV10 single point (10 atoms, 128 k-points, spin-polarised): 33 s on 4 vCPUs (AMD EPYC).", "r²SCAN+rVV10 single point, 47 runs (spin-polarised): from 12 s (10 atoms, 128 k-points) to 39 s (20 atoms, 64 k-points) on 16 vCPUs (AMD EPYC), summing to 18 min.", "PBEsol+U single point (10 atoms, 4×4×4 k-mesh, spin-polarised): 9 s on 4 vCPUs (AMD EPYC).", "PBEsol+U relaxation (10 atoms, 4×4×4 k-mesh, spin-polarised, 7 steps): 28 s on 4 vCPUs (AMD EPYC).", "PBEsol+U relaxation (10 atoms, 196 k-points, spin-polarised, 2 steps): 8 s on 16 vCPUs (AMD EPYC).", "PBEsol+U single point with band energies, 3 runs (10 atoms, 196 k-points, spin-polarised): from 10 s to 12 s (both of those: bands at 45 k-points) on 16 vCPUs (AMD EPYC), summing to 33 s.", "PBEsol+U DFPT permittivity and Born charges with their ground state (10 atoms, 81 k-points, further k-points of its own for the field's response, spin-polarised): 23 s on 16 vCPUs (AMD EPYC).", "phonopy, phonon spectrum and thermal properties from given force constants (10 atoms): 5 s on 4 vCPUs (AMD EPYC).", "phonopy, phonon density of states from given force constants (10 atoms): 3 s on 4 vCPUs (AMD EPYC).", "phonopy, phonon dispersion from given force constants (10 atoms): 1 s on 4 vCPUs (AMD EPYC).", "Together these used 5.3 vCPU-hours."]}}